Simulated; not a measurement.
{"formula": "C3H9Cl3GaOP", "space_group": "Cc", "property": "electronic permittivity and Born charges", "method": {"name": "HSE06 perturbation theory, with the ions held, on the structure from r²SCAN+rVV10", "program": "dft", "known_error": "In our tests of HSE06 on 19 crystals without moments, the electronic permittivity was typically 2% from the measured one, and at worst 35% too low, but no tested crystal was molecular or hydrogen-bonded."}, "notes": ["The indices and the reflectance, at normal incidence, hold well below the gap and above the vibrations, and the polarisability is by Clausius and Mossotti's relation. A single permittivity is a mean over directions, and the single index and the reflectance follow from the mean electronic permittivity. The principal indices are listed lowest first, and the birefringence is their spread.", "Tensors have x along a and y in the plane of a and b, and a Born tensor is that of the atom at its site's listed position, with a row for each direction of the field. An element's sites are numbered in the structure's order.", "The structure's stability wasn't tested in HSE06.", "The remaining notes are on the crystal's structure and ground state.", "In a crystal of molecules, the gap in r²SCAN+rVV10 was typically 35 to 45% narrower than by G₀W₀ in our tests."], "values": {"electronic_permittivity": 2.44, "refractive_index": 1.56, "principal_refractive_indices": [1.55, 1.566, 1.569], "birefringence": 0.019, "reflectance_below_the_gap": 0.048, "electronic_polarisability_Å3_per_formula_unit": 18.5, "electronic_permittivity_tensor": [[2.44, 0, 0.03], [0, 2.45, 0], [0.03, 0, 2.43]], "born_charges_e": [{"site": "Ga", "mean": 2.62, "tensor": [[2.67, 0.06, -0.06], [0.17, 2.51, -0.14], [-0.07, 0, 2.68]]}, {"site": "H1", "mean": 0.12, "tensor": [[0.12, 0.13, -0.06], [0.04, 0.12, -0.03], [0, 0.07, 0.11]]}, {"site": "H2", "mean": 0.1, "tensor": [[0.11, 0.03, -0.04], [0.03, 0.1, -0.02], [0.03, -0.05, 0.11]]}, {"site": "H3", "mean": 0.12, "tensor": [[0.13, 0.02, 0], [-0.09, 0.12, -0.03], [-0.03, 0.02, 0.1]]}, {"site": "H4", "mean": 0.1, "tensor": [[0.09, -0.01, 0.01], [0.09, 0.15, 0.03], [-0.05, 0.01, 0.07]]}, {"site": "H5", "mean": 0.1, "tensor": [[0.12, 0, 0.02], [0.04, 0.09, -0.03], [-0.02, 0.03, 0.08]]}, {"site": "H6", "mean": 0.1, "tensor": [[0.11, -0.04, 0.02], [-0.02, 0.06, 0.07], [-0.01, -0.04, 0.14]]}, {"site": "H7", "mean": 0.13, "tensor": [[0.1, 0.06, -0.01], [0.01, 0.15, 0], [-0.04, -0.03, 0.12]]}, {"site": "H8", "mean": 0.11, "tensor": [[0.13, -0.04, 0.02], [-0.08, 0.06, -0.05], [0.01, 0.06, 0.13]]}, {"site": "H9", "mean": 0.11, "tensor": [[0.11, 0.06, -0.06], [-0.02, 0.14, -0.02], [0.02, 0.01, 0.07]]}, {"site": "C1", "mean": -0.5, "tensor": [[-0.61, 0.01, -0.09], [-0.02, -0.45, 0.05], [-0.05, 0.02, -0.45]]}, {"site": "C2", "mean": -0.49, "tensor": [[-0.44, -0.03, 0.02], [-0.03, -0.49, 0.12], [0, 0.11, -0.53]]}, {"site": "C3", "mean": -0.53, "tensor": [[-0.49, 0, 0.01], [-0.04, -0.6, -0.04], [-0.02, -0.09, -0.5]]}, {"site": "P", "mean": 2.42, "tensor": [[2.58, -0.26, -0.44], [0.09, 2.11, 0.02], [-0.42, 0.34, 2.57]]}, {"site": "O", "mean": -1.77, "tensor": [[-2.08, 0.13, 1.11], [-0.02, -1.07, -0.1], [1.11, -0.23, -2.15]]}, {"site": "Cl1", "mean": -0.89, "tensor": [[-0.76, 0.24, -0.09], [0.21, -1.19, 0.23], [-0.05, 0.21, -0.71]]}, {"site": "Cl2", "mean": -0.93, "tensor": [[-0.97, -0.41, 0.01], [-0.41, -1.18, -0.02], [0, -0.03, -0.65]]}, {"site": "Cl3", "mean": -0.91, "tensor": [[-0.91, 0.04, -0.37], [0.04, -0.64, 0.02], [-0.4, 0.01, -1.18]]}]}, "structure": {"cell": {"a": 8.114, "b": 10.113, "c": 12.179, "beta": 106.47}, "sites": [["Ga", "4a", -0.0001, 0.2471, -0.0028], ["H", "4a", 0.0373, 0.1021, 0.3008], ["H", "4a", 0.0257, 0.3113, 0.6978], ["H", "4a", 0.0279, 0.1921, 0.5908], ["H", "4a", 0.0687, 0.3623, 0.5691], ["H", "4a", 0.2836, 0.1706, 0.8726], ["H", "4a", 0.2808, 0.0441, 0.7698], ["H", "4a", 0.3348, 0.4423, 0.8192], ["H", "4a", 0.383, 0.4851, 0.6905], ["H", "4a", 0.4779, 0.1207, 0.844], ["C", "4a", 0.087, 0.2829, 0.6321], ["C", "4a", 0.3405, 0.1368, 0.8064], ["C", "4a", 0.401, 0.4104, 0.7574], ["P", "4a", 0.3112, 0.2576, 0.6962], ["O", "4a", 0.3982, 0.2042, 0.6082], ["Cl", "4a", 0.1388, 0.0629, 0.043], ["Cl", "4a", 0.1758, 0.4062, 0.9868], ["Cl", "4a", 0.3019, 0.2686, 0.3348]], "relaxed_in": "r²SCAN+rVV10", "starting_structure": "a measured one from the Crystallography Open Database"}, "ground_state": {"method": "r²SCAN+rVV10", "program": "dft", "energy_above_hull_meV_per_atom": 0, "magnetic_order": "none"}, "run_times": {"this_property": ["HSE06 single point (36 atoms, 9 k-points): 12 s on 16 vCPUs (AMD EPYC).", "HSE06 DFPT permittivity and Born charges with their ground state (36 atoms, 9 k-points, further k-points of its own for the field's response): 39 s on 32 vCPUs (AMD EPYC).", "Together these used 24 vCPU-minutes."]}}